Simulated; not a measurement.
{"formula": "SrGeS2", "space_group": "Pm", "property": "electric field gradients and quadrupole couplings", "method": {"name": "r²SCAN", "program": "dft", "known_error": "In our tests on 74 crystals, 83 quadrupole couplings of various elements lay typically 10% from the measured ones, and within 25% four times in five, though small ones can be far off."}, "notes": ["The gradients are for atoms at rest. Vzz is the tensor's principal value of largest size. A coupling is the size of eQVzz/h, for the isotope's tabulated quadrupole moment Q (Stone, IAEA, INDC(NDS)-0833, 2021). A site's number counts its element's sites in the structure's order."], "caution": "Some of these results are doubtful; see the notes after them.", "values": {"sites": {"Sr": {"Vzz_1e21_V_per_m2": -2.99, "asymmetry": 0.89, "isotope": "87Sr", "quadrupole_coupling_size_MHz": 22.0, "highest_NQR_line_MHz": 3.43}, "Ge": {"Vzz_1e21_V_per_m2": -15.9, "asymmetry": 0.09, "isotope": "73Ge", "quadrupole_coupling_size_MHz": 75.3, "highest_NQR_line_MHz": 12.5}, "S1": {"Vzz_1e21_V_per_m2": -10.5, "asymmetry": 0.78, "Vzz_axis": "at 88° to its shortest bond (to Ge)", "isotope": "33S", "quadrupole_coupling_size_MHz": 17.6, "highest_NQR_line_MHz": 9.66}, "S2": {"Vzz_1e21_V_per_m2": 11.2, "asymmetry": 0.19, "Vzz_axis": "towards a neighbouring Ge", "isotope": "33S", "quadrupole_coupling_size_MHz": 18.7, "highest_NQR_line_MHz": 9.43}}}, "structure": {"cell": {"a": 4.174, "b": 4.06, "c": 5.79, "beta": 106.62}, "sites": [["Sr", "1a", 0, 0, 0], ["Ge", "1b", 0.369, 0.5, 0.4667], ["S", "1a", 0.7091, 0, 0.4406], ["S", "1b", 0.4555, 0.5, 0.873]], "relaxed_in": "r²SCAN", "starting_structure": "a calculated one from the Alexandria database"}, "ground_state": {"method": "r²SCAN", "program": "dft", "energy_above_hull_meV_per_atom": 68, "magnetic_order": "none"}, "notes_on_the_results": {"notes": ["By Löwdin's projections, S1's p orbital along the axis of Vzz holds 1.72 electrons, and the two across it 1.44 each on average; S2's p orbital along the axis of Vzz holds 1.34 electrons, and the two across it 1.67 each on average. These counts move charge from anions to cations, so they compare only between sites with like neighbours, and to about 0.03 electron. In our tests such counts followed large changes of a gradient, but not always those of about 10%.", "Where the asymmetry is near 1, Vzz's sign and axis say little.", "The remaining notes are on the crystal's structure and ground state.", "At its size, the gap in r²SCAN is typically 20 to 40% too narrow, by our tests, and can be under half the real one."]}, "run_times": {"this_property": ["r²SCAN single point with electric field gradients (4 atoms, 420 k-points): 11 s on 4 vCPUs (AMD EPYC).", "r²SCAN single point (4 atoms, 420 k-points): 15 s on 4 vCPUs (AMD EPYC).", "Together these used 1.7 vCPU-minutes."]}}